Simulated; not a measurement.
{"formula": "SrHfGeO5", "space_group": "C2/c", "property": "dielectric response", "method": {"name": "r²SCAN perturbation theory, at 0 K", "program": "dft", "known_error": "In our tests against measurements, in r²SCAN, electronic permittivities under 5, in transition metals' compounds, were typically 10% off (4 crystals), and static ones under 20 were 4% off (85, mostly measured at room temperature)."}, "notes": ["The indices and the reflectance, at normal incidence, hold well below the gap and above the vibrations, and the polarisability is by Clausius and Mossotti's relation. A single permittivity is a mean over directions, and the single index and the reflectance follow from the mean electronic permittivity. The principal indices are listed lowest first, and the birefringence is their spread.", "Tensors have x along a and y in the plane of a and b, and a Born tensor is that of the atom at its site's listed position, with a row for each direction of the field. An element's sites are numbered in the structure's order.", "The listed frequencies are harmonic, at Γ and transverse, with each degenerate set given once. Stability away from Γ wasn't calculated.", "The values leave out spin–orbit coupling.", "The remaining notes are on the crystal's structure and ground state.", "The gap in r²SCAN is typically 20 to 30% too narrow, by our tests."], "values": {"static_permittivity": 16.0, "electronic_permittivity": 3.51, "ionic_permittivity": 12.5, "refractive_index": 1.87, "principal_refractive_indices": [1.835, 1.88, 1.902], "birefringence": 0.067, "reflectance_below_the_gap": 0.092, "electronic_polarisability_Å3_per_formula_unit": 12.2, "static_permittivity_tensor": [[19.0, 0, -4.1], [0, 11.3, 0], [-4.1, 0, 17.6]], "electronic_permittivity_tensor": [[3.37, 0, -0.04], [0, 3.53, 0], [-0.04, 0, 3.61]], "born_charges_e": [{"site": "Sr", "mean": 2.5, "tensor": [[2.48, 0, 0.13], [0, 2.78, 0], [0.09, 0, 2.24]]}, {"site": "Hf", "mean": 5.41, "tensor": [[5.06, 0.26, -0.67], [0.42, 4.98, 0.19], [0.01, 0.53, 6.2]]}, {"site": "Ge", "mean": 3.43, "tensor": [[3.25, 0, 0.45], [0, 3.75, 0], [-0.13, 0, 3.3]]}, {"site": "O1", "mean": -2.73, "tensor": [[-1.81, 0, 1.29], [0, -2.11, 0], [1.21, 0, -4.27]]}, {"site": "O2", "mean": -2.13, "tensor": [[-1.83, 0.31, 0.17], [0.18, -2.65, -0.67], [0.16, -0.7, -1.92]]}, {"site": "O3", "mean": -2.18, "tensor": [[-2.66, -0.63, -0.77], [-0.69, -2.06, -0.33], [-0.74, -0.38, -1.82]]}], "infrared_active_frequencies_cm-1": [53, 106, 110, 145, 157, 174, 194, 205, 218, 231, 233, 240, 285, 345, 358, 377, 398, 421, 456, 554, 679, 699, 721, 796], "permittivity_that_each_adds": [3.23, 0.05, 0.07, 0.57, 1.72, 0.01, 0.46, 1.06, 0.1, 0.52, 0.89, 0.31, 0.36, 0.73, 0.48, 0.2, 0.0, 0.29, 0.05, 0.71, 0.25, 0.27, 0.14, 0.0], "other_optical_frequencies_cm-1": [56, 95, 139, 147, 184, 208, 214, 260, 268, 322, 327, 395, 421, 426, 459, 494, 707, 716, 729, 824, 870], "highest_polar_longitudinal_frequency_cm-1": 821}, "structure": {"cell": {"a": 6.971, "b": 9.315, "c": 7.512, "beta": 113.49}, "sites": [["Sr", "4e", 0, 0.3304, 0.25], ["Hf", "4a", 0, 0, 0], ["Ge", "4e", 0, 0.6827, 0.25], ["O", "4e", 0, 0.074, 0.25], ["O", "8f", 0.1006, 0.2095, 0.6143], ["O", "8f", 0.1856, 0.4344, 0.9128]], "relaxed_in": "r²SCAN", "starting_structure": "a calculated one from the Alexandria database"}, "ground_state": {"method": "r²SCAN", "program": "dft", "energy_above_hull_meV_per_atom": 0, "magnetic_order": "none"}, "notes_on_the_results": {"notes": ["Of the 12.5 that the ions add to the mean permittivity, 3.23 comes from the vibration at 53 cm⁻¹ (kinetic energy 68% Sr and 24% Hf), 1.72 from that at 157 cm⁻¹ (47% O, 30% Hf and 23% Ge) and 1.06 from that at 205 cm⁻¹ (55% O, 23% Hf and 20% Ge). The polar vibrations' mean frequency, weighted by what each adds and taken over inverse squares, is 96 cm⁻¹.", "The lowest optical vibration's kinetic energy is 68% Sr and 24% Hf, and the highest one's 95% O.", "The structure's symmetry forbids piezoelectricity."]}, "run_times": {"this_property": ["r²SCAN DFPT Γ-point phonons, permittivity and Born charges with their ground state (16 atoms, 45 k-points, further k-points of its own for the field's response): 37 s on 16 vCPUs (AMD EPYC)."]}}